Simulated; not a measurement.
{"formula": "CaCr2F10", "space_group": "C2", "property": "dielectric response", "method": {"name": "r²SCAN+U (U = 1 eV on Cr) finite displacements for the vibrations and the Born charges, by forces and Berry phases, and HSE06 perturbation theory for the electronic permittivity, at 0 K, in its magnetic order", "program": "dft", "known_error": "In our tests of this method on magnetic insulators in which HSE06 gave a value, most of them with a U, the electronic permittivity was typically 5% from the measured one (12 crystals, whose mean errors reached 10%), and the static one typically 7% (15, many measured at room temperature, whose mean errors reached 21%)."}, "notes": ["Perturbation theory here doesn't take r²SCAN with spin, so the electronic permittivity is HSE06's, on the same structure.", "The indices and the reflectance, at normal incidence, hold well below the gap and above the vibrations, and the polarisability is by Clausius and Mossotti's relation. A single permittivity is a mean over directions, and the single index and the reflectance follow from the mean electronic permittivity. The principal indices are listed lowest first, and the birefringence is their spread.", "Tensors have x along a and y in the plane of a and b, and a Born tensor is that of the atom at its site's listed position, with a row for each direction of the field. An element's sites are numbered in the structure's order.", "The listed frequencies are harmonic, at Γ and transverse, with each degenerate set given once, and a negative one is imaginary. Stability away from Γ wasn't calculated.", "The remaining notes are on the crystal's structure and ground state.", "In our tests on five chlorides and bromides, the gap in r²SCAN with a U was up to 1.5 eV too narrow. We have tested no fluoride, whose gap may be several eV too narrow.", "r²SCAN+U can choose the wrong magnetic order, or give one to a crystal that really has none."], "caution": "Some of these results are doubtful; see the notes after them.", "values": {"static_permittivity": null, "electronic_permittivity": 2.23, "ionic_permittivity": null, "refractive_index": 1.49, "principal_refractive_indices": [1.468, 1.503, 1.506], "birefringence": 0.039, "reflectance_below_the_gap": 0.039, "electronic_polarisability_Å3_per_formula_unit": 13.3, "static_permittivity_tensor": null, "electronic_permittivity_tensor": [[2.25, 0, 0.04], [0, 2.26, 0], [0.04, 0, 2.17]], "born_charges_e": [{"site": "Ca", "mean": 2.71, "tensor": [[2.79, 0, 0.21], [0, 3.09, 0], [0.25, 0, 2.26]]}, {"site": "Cr", "mean": 3.97, "tensor": [[3.96, -0.08, -0.03], [0.15, 3.91, -0.12], [-0.05, 0.23, 4.04]]}, {"site": "F1", "mean": -1.15, "tensor": [[-0.73, 0, 0.86], [0, -0.65, 0], [0.78, 0, -2.07]]}, {"site": "F2", "mean": -1.19, "tensor": [[-0.82, 0, 0.96], [0, -0.35, 0], [1.04, 0, -2.41]]}, {"site": "F3", "mean": -1.14, "tensor": [[-0.63, -0.33, 0.09], [-0.28, -2.05, 0.51], [0.07, 0.45, -0.73]]}, {"site": "F4", "mean": -1.01, "tensor": [[-0.6, 0.09, 0.04], [0.03, -1.77, 0.23], [0.07, 0.09, -0.65]]}, {"site": "F5", "mean": -0.82, "tensor": [[-1.29, 0.09, -0.41], [0.03, -0.5, 0.03], [-0.44, 0.04, -0.66]]}, {"site": "F6", "mean": -1.19, "tensor": [[-2.06, -0.15, -0.71], [-0.08, -0.64, -0.07], [-0.69, -0.06, -0.88]]}], "infrared_active_frequencies_cm-1": [-37, 18, 48, 106, 126, 145, 155, 164, 173, 186, 189, 207, 218, 232, 239, 259, 264, 268, 278, 308, 314, 315, 319, 322, 340, 477, 502, 502, 511, 556, 617, 628, 631, 650, 724, 729], "permittivity_that_each_adds": null, "other_optical_frequencies_cm-1": [], "highest_polar_longitudinal_frequency_cm-1": 796}, "structure": {"cell": {"a": 8.908, "b": 6.437, "c": 7.423, "beta": 115.53}, "sites": [["Ca", "2a", 0, 0, 0], ["Cr", "4c", 0.0048, 0.4572, 0.2552], ["F", "2a", 0, 0.3811, 0], ["F", "2b", 0, 0.5247, 0.5], ["F", "4c", 0.0124, 0.73, 0.2022], ["F", "4c", 0.0238, 0.1833, 0.7296], ["F", "4c", 0.2188, 0.4362, 0.3683], ["F", "4c", 0.2235, 0.4834, 0.8688]], "relaxed_in": "r²SCAN+U (U = 1 eV on Cr)", "starting_structure": "a calculated one from the Materials Project"}, "ground_state": {"method": "r²SCAN+U", "program": "dft", "energy_above_hull_meV_per_atom": 12, "magnetic_order": "antiferromagnetic"}, "notes_on_the_results": {"notes": ["The static permittivity is too unsure to count as a result. A vibration at Γ is imaginary, at 37i cm⁻¹, so in r²SCAN+U the crystal would distort, unless zero-point motion or heat holds it. The ions' response holds only at a minimum. Moving the atoms along the vibration at 37i cm⁻¹ would lower the space group to P1. From the electrons and the real vibrations alone, the static permittivity would be 6.46 along b, and from 4.71 to 5.31 in the plane of a and c, with a mean of 5.49.", "The lowest optical vibration's kinetic energy is 100% F, and the highest one's 68% F and 32% Cr.", "By site, the lowest vibration's kinetic energy is 31% F5, 25% F6, 19% F2 and 18% F1.", "Where the gap without exact exchange is narrow or closed, as it is here, HSE06's electronic permittivity can be far off.", "For comparison, the crystal was relaxed again and calculated wholly in PBEsol, with a U of 2.8 eV on Cr. Its volume there is 1.0% larger. Its gap on the k-mesh is then 1.26 eV. That gives a mean electronic permittivity of 2.46 and no firm static one, with the lowest vibration at 33i cm⁻¹. That relaxation, and any run in PBEsol with phonons or Berry phases, count in this record's times, but not in its values."]}, "run_times": {"this_property": ["r²SCAN+U finite-difference Γ-point phonons with their ground state, 2 runs (13 atoms, spin-polarised): 61 min (144 k-points) and 98 min (432 k-points) on 16 vCPUs (AMD EPYC).", "r²SCAN+U single point with Berry-phase polarisation, 40 runs (13 atoms, 245 k-points, spin-polarised): 27 to 45 s each on 16 vCPUs (AMD EPYC), summing to 24 min.", "HSE06 single point (13 atoms, 48 k-points, spin-polarised): 6.3 min on 16 vCPUs (AMD EPYC).", "HSE06 DFPT permittivity and Born charges with their ground state (13 atoms, 48 k-points, further k-points of its own for the field's response, spin-polarised): 5.4 min on 32 vCPUs (AMD EPYC).", "PBEsol+U single point, 4 runs (13 atoms, spin-polarised): from 10 s (32 k-points, light settings) to 30 s (60 k-points) on 4 vCPUs (AMD EPYC), summing to 79 s.", "PBEsol+U single point (13 atoms, 245 k-points, spin-polarised): 28 s on 16 vCPUs (AMD EPYC).", "PBEsol+U search for the lowest filling of the orbitals, 2 runs (13 atoms, 16 k-points, spin-polarised, light settings): 11 to 49 s each on 4 vCPUs (AMD EPYC).", "PBEsol+U relaxation (13 atoms, 60 k-points, spin-polarised, 5 steps): 17 s on 16 vCPUs (AMD EPYC).", "PBEsol+U single point with band energies, 2 runs (13 atoms, 245 k-points, spin-polarised): 28 s (bands at 86 k-points) and 41 s (bands at 191 k-points) on 16 vCPUs (AMD EPYC).", "PBEsol+U DFPT Γ-point phonons, permittivity and Born charges with their ground state (13 atoms, 144 k-points, further k-points of its own for the field's response, spin-polarised): 3.9 min on 16 vCPUs (AMD EPYC).", "Together these used 55 vCPU-hours."]}}